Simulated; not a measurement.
{"formula": "Ca2GaTcO6", "space_group": "P2_1/c", "property": "electric field gradients and quadrupole couplings", "method": {"name": "r²SCAN", "program": "dft", "known_error": "In our tests on 74 crystals, none a known magnet or with a U, 83 quadrupole couplings lay typically 10% from the measured ones, but small ones can be far off, and in four salts with nearly degenerate d orbitals Fe's Mössbauer splittings were mostly 1.6 to 3 times too large."}, "notes": ["The gradients are for atoms at rest. Vzz is the tensor's principal value of largest size. A coupling is the size of eQVzz/h, for the isotope's tabulated quadrupole moment Q (Stone, IAEA, INDC(NDS)-0833, 2021). A site's number counts its element's sites in the structure's order.", "The gradients are those of the magnetic state, whose order, uneven filling of the orbitals or slight distortion can give a site a gradient or an asymmetry that the structure's symmetry forbids. Where it makes a site's atoms differ, the largest is given. An NQR line leaves out the hyperfine field of that order, which would split it.", "The remaining notes are on the crystal's structure and ground state.", "Without a U, r²SCAN can turn an insulating oxide or halide with moments into a metal.", "r²SCAN can give a metal moments that are too large, or that the real one lacks, and can choose the wrong order."], "caution": "Some of these results are doubtful; see the notes after them.", "values": {"sites": {"Ca": {"Vzz_1e21_V_per_m2": -2.1, "asymmetry": 0.51, "isotope": "43Ca", "quadrupole_coupling_size_MHz": 2.07, "highest_NQR_line_MHz": 0.432}, "Ga": {"Vzz_1e21_V_per_m2": 1.63, "asymmetry": 0.98, "isotope": "69Ga", "quadrupole_coupling_size_MHz": 6.75, "highest_NQR_line_MHz": 3.87}, "Tc": {"Vzz_1e21_V_per_m2": -8.28, "asymmetry": 0.84, "isotope": "99Tc", "quadrupole_coupling_size_MHz": 25.8, "highest_NQR_line_MHz": 4.05}, "O1": {"Vzz_1e21_V_per_m2": 7.2, "asymmetry": 0.23, "isotope": "17O", "quadrupole_coupling_size_MHz": 4.46, "highest_NQR_line_MHz": 1.32}, "O2": {"Vzz_1e21_V_per_m2": 5.77, "asymmetry": 0.73, "isotope": "17O", "quadrupole_coupling_size_MHz": 3.57, "highest_NQR_line_MHz": 0.987}, "O3": {"Vzz_1e21_V_per_m2": 6.2, "asymmetry": 0.37, "isotope": "17O", "quadrupole_coupling_size_MHz": 3.84, "highest_NQR_line_MHz": 1.12}}}, "structure": {"cell": {"a": 5.361, "b": 5.474, "c": 9.282, "beta": 124.84}, "sites": [["Ca", "4e", 0.2364, 0.0482, 0.7482], ["Ga", "2a", 0, 0, 0], ["Tc", "2d", 0.5, 0, 0.5], ["O", "4e", 0.1583, 0.208, 0.4546], ["O", "4e", 0.2577, 0.7094, 0.4577], ["O", "4e", 0.334, 0.0216, 0.2514]], "relaxed_in": "r²SCAN", "starting_structure": "a calculated one from the Alexandria database"}, "ground_state": {"method": "r²SCAN", "program": "dft", "energy_above_hull_meV_per_atom": 18, "magnetic_order": "ferromagnetic"}, "notes_on_the_results": {"notes": ["By Löwdin's projections, Ga's p orbital along the axis of Vzz holds 0.45 electrons, and the two across it 0.46 each on average. These counts move charge from anions to cations, so they compare only between sites with like neighbours, and to about 0.03 electron. In our tests an imbalance of under 0.2 electron followed the gradient poorly.", "At Ca, Tc, O1, O2 and O3, a coarser mesh of k-points may change the gradient by up to a quarter, or by 0.04 × 10²¹ V/m² where it is small.", "Where the asymmetry is near 1, Vzz's sign and axis say little."]}, "run_times": {"this_property": ["r²SCAN single point with electric field gradients, 2 runs (20 atoms, spin-polarised): 71 s (392 k-points) and 97 s (840 k-points) on 16 vCPUs (Intel Xeon).", "r²SCAN single point (20 atoms, 576 k-points, spin-polarised): 2.7 min on 16 vCPUs (Intel Xeon).", "Together these used 87 vCPU-minutes."]}}